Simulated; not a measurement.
{"formula": "Hf2NiP", "space_group": "P2_1/m", "property": "orbital make-up of the electronic states", "method": {"name": "r²SCAN, with Löwdin's projections of the states", "program": "our DFT code", "known_error": "In our tests on 61 crystals, our DFT code and VASP agreed within 0.05 eV on a centre and 1 point on a share nine times in ten, but another choice of orbitals often changes a share by 10 to 60% of itself, and typically moves a centre by 0.1 eV, or by 0.3 for an early metal's d and 0.7 for a metal's p."}, "notes": ["Our DFT code projects the states on free atoms' orbitals, made orthogonal by Löwdin's method, and our own script averages over energy, so counts and shares are approximate.", "A shell's centre is the mean energy of the middle 80% of its filled states, over all its element's atoms, and its marks are the means around their 10% and 90% points. Its count includes its share of the bonds, so a formally empty shell has one too.", "Energies are from the Fermi level, and states are counted down to −12 eV, or −17 for Hf 5d and P 3p. A shell may have gaps between its marks, so its centre is a mean and needn't be a level. Weight in a distant band can pull a mark far out, and the centre too.", "Densities of states are of both spins, and are converged to about 5%, except beside narrow peaks and in dips. Those at the Fermi level are averaged over about 0.1 eV, so beside a steep edge they take in its tail.", "The rest of the states lies in shells that aren't named, such as most elements' outer s, or in no orbital, as between the atoms. Most metals' empty p shells aren't projected on, so their neighbours' counts and shares take in part of that weight.", "These states are calculated without spin–orbit coupling, which would split Hf 5d."], "structure": {"cell": {"a": 5.158, "b": 3.573, "c": 7.406, "beta": 109.46}, "sites": [["Hf", "2e", 0.2147, 0.25, 0.4248], ["Hf", "2e", 0.7217, 0.25, 0.929], ["Ni", "2e", 0.1448, 0.25, 0.7914], ["P", "2e", 0.6408, 0.25, 0.2897]], "relaxed_in": "r²SCAN", "starting_structure": "a calculated one from the Materials Project"}, "values": {"filled_shells": {"Hf 5d": {"electrons_per_atom": 3.2, "centre_eV": -2.44, "lower_mark_eV": -6.8, "upper_mark_eV": -0.4}, "Ni 3d": {"electrons_per_atom": 8.7, "centre_eV": -2.52, "lower_mark_eV": -4.0, "upper_mark_eV": -1.3}, "P 3p": {"electrons_per_atom": 3.8, "centre_eV": -4.62, "lower_mark_eV": -6.6, "upper_mark_eV": -1.5}}, "states_at_the_fermi_level_per_eV_per_atom": 0.51, "mean_states_per_eV_per_atom_in_ranges_from_the_fermi_level": {"−1.5 to 0 eV": 0.73, "−0.3 to 0 eV": 0.53, "0 to 0.3 eV": 0.58, "0 to 1.5 eV": 0.47}, "shares_at_the_fermi_level_percent": {"Hf 5d": 65, "Ni 3d": 20, "P 3p": 4, "the rest": 11}, "states_at_the_fermi_level_per_eV_per_atom_of_its_element": {"Hf 5d": 0.67, "Ni 3d": 0.41, "P 3p": 0.073}}, "ground_state": {"method": "r²SCAN", "program": "our DFT code", "energy_above_hull_meV_per_atom": 0, "magnetic_order": "none"}, "notes_on_the_results": {"notes": ["Within 1.5 eV of the Fermi level the density of states, per eV and atom and averaged over about 0.1 eV, is highest (0.90) at −0.85 eV. Within 1.5 eV of the Fermi level it is lowest (0.29) at +1.40 eV."]}, "run_times": {"this_property": ["Our DFT code, r²SCAN single point with density of states (8 atoms, 350 k-points, 2,520-point k-mesh for the density of states): 33 s on 16 vCPUs (AMD EPYC)."]}}